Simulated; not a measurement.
{"step": "TiCl4* + SiI3* → TiCl3* + SiClI3*", "face": "C54-TiSi₂(111)", "about": "Part of a network of reactions for the thermal atomic layer deposition of TiSi2 on itself. The slab was cut from the crystal at rev-vdW-DF2's lattice (a = 4.805, b = 8.267, c = 8.541 Å), and is 6.9 Å thick, with its lowest 42% of atoms held and Si outermost. In rev-vdW-DF2 it had the lowest surface energy of 26 endings of 9 low-index faces that aren't polar, each in its smallest cell, at chemical potentials midway between those of the film's equilibria with its two neighbouring solids. In rev-vdW-DF2's tests of this slab with Cl, CO and an adatom, a finer k-mesh than the energies' moved an energy of adsorption by up to 0.01 eV (1.1%), a wider cell (where the site was the same) by 0.006 eV (0.5%), and more held layers by 0.04 eV (3.5%), where the percentages are of those energies' mean size. The film is taken to be this form of the crystal, though it may grow in another, or be amorphous.", "method": "Plane-wave PAW DFT in our DFT code. rev-vdW-DF2 made the structures and vibrations, from starts that learned potentials proposed, and r²SCAN+rVV10, optB88-vdW and RPBE are single points on those structures. optB88-vdW is close kin to rev-vdW-DF2, so their agreement shows little, and RPBE has no dispersion, so it binds large fragments too weakly. A star marks what is adsorbed. Each fragment is alone in its cell on a clean face, where a film that grows is crowded and rough. Energies are electronic, with no zero-point energy unless they say so. The slab is Ti24Si48, with its lowest 30 atoms held, in a cell of 1.36 nm² by 25 Å, with a dipole correction. Its k-mesh is 2×2 shifted for structures and 3×3 for energies, which are extrapolated from a Gaussian smearing of 0.2 eV. Each energy had a search for lower electronic states. rev-vdW-DF2's also tested for a magnet, and the other methods have spin only where it found one. Wavenumbers are with the slab held still, so by the reduced mass the stretch of a bond to one of its atoms is too low, by up to about half where that atom is much the lighter. Reactants and products are each at their lowest found, and apart, from runs that aren't among those timed here. For a metal complex that any cycle doses, a whole silane, H2, O2, O3 and N2O, that is only among the forms in which it lands from the gas. Atoms count as bonded within 1.22 times the sum of their covalent radii plus 0.1 Å, and hollows of different stacking aren't told apart.", "search": "The learned potential PET-MAD began 18 scans and 40 guesses with the bonds half made, and refined the lowest, which it also tried at 24 other places. Another learned potential climbed from 32 copies of the lowest tops. DFT tried 4 of the lowest paths, and a lower one may exist. Moves between sites and conformers are taken to be faster than the step. One calculator jumped between all these structures, which is the likely cause of any warning on its trajectory's energy.", "known_errors": ["Against 15 barriers of small molecules on Ru, Rh, Ir and NiAl, derived from measurements (three are those of functionals that match molecular beams, one of them RPBE), the mean absolute error was 0.41 eV (46% of the mean size) in rev-vdW-DF2, 0.50 (55%) in r²SCAN+rVV10, 0.35 (39%) in optB88-vdW and 0.16 (18%) in RPBE. On average rev-vdW-DF2 put the 7 from the gas 0.56 eV (77%) too low, the 5 splittings on the surface 0.29 eV (31%) too low and the 3 recombinations 0.28 eV (22%) too high. In rev-vdW-DF2, 29 differences between them of over 0.2 eV (0.87 on average) were 58% off, and 86% had the right sign. So rev-vdW-DF2 missed our pass mark (0.2 eV and 25%, with differences under 50% off and 85% right in sign). RPBE met it. Trends between faces are barely tested. No measured case had a halogen, a precursor or a large ligand, or was on Mo or a silicide.", "In all 26 whole reactions that were checked against tabulated enthalpies (of metal halides, carbonyls and RuO₄), all four methods put the way from the gaseous precursor to the film too far uphill, by a mean 1.6 to 1.9 eV a molecule (47% to 57% of the mean size). Their spread doesn't show this error, and how it's shared among the steps is unknown.", "A random 162 steps were searched again on PET-MAD alone, about three times as hard and from another seed. In rev-vdW-DF2 its top was over 0.1 eV lower (about 14% of a typical barrier) in 24, and that much higher in 11. Only 10 of the lower ones were converged saddles that lead to the products, and those were at most 0.5 eV lower.", "As a test of the program alone, VASP made r²SCAN+rVV10 single points on the same structures for 1099 steps of smaller fragments without spin. Its barriers differed from our DFT code's by a mean 0.004 eV (0.6% of their mean size), and by at most 0.03."], "outcome": "The top is a saddle that was converged on DFT's forces, with a negative curvature along its mode. DFT relaxations from its two sides gave the structures before and after it. Those could stop at 0.05 eV/Å, so either may be a shelf and no true minimum.", "top_above_the_reactants_eV": {"rev-vdW-DF2": 0.75, "r²SCAN+rVV10": 0.82, "optB88-vdW": 0.71, "RPBE": 0.9, "range": "0.19 eV, 24% of their mean size (0.11 eV without RPBE)"}, "reaction_energy_eV": {"rev-vdW-DF2": 0.9, "r²SCAN+rVV10": 0.82, "optB88-vdW": 0.8, "RPBE": 0.31, "range": "0.59 eV, 83% of their mean size (0.10 eV without RPBE)", "signs": "agree"}, "rates": {"about": "By transition-state theory, at kT/h over the highest in free energy of the top and the two sides, with no tunnelling, diffusion or count of equivalent paths. Where two fragments meet, a constant is per site, and is to be multiplied by both coverages. The adsorbate's atoms vibrate harmonically on a rigid slab, with imaginary modes and those under 50 cm⁻¹ raised to that, which understates the entropy of what is loosely bound.", "°C": [200, 300, 400], "forward": {"rev-vdW-DF2_zero_point_change_to_the_top_eV": -0.01, "rev-vdW-DF2_prefactor_over_the_top_at_300_°C_per_s": "2.4e+12", "log10_rate_constant_per_s": {"rev-vdW-DF2": [3.7, 5.5, 6.7], "r²SCAN+rVV10": [3.8, 5.3, 6.4], "optB88-vdW": [4.7, 6.2, 7.1], "RPBE": [2.9, 4.6, 5.8], "range": [1.8, 1.6, 1.3], "range_without_RPBE": [1.0, 0.9, 0.7]}}, "backward": {"rev-vdW-DF2_zero_point_change_to_the_top_eV": -0.03, "rev-vdW-DF2_prefactor_over_the_top_at_300_°C_per_s": "9.0e+11", "log10_rate_constant_per_s": {"rev-vdW-DF2": [13.0, 13.1, 13.1], "r²SCAN+rVV10": [12.3, 12.2, 12.2], "optB88-vdW": [13.0, 13.0, 12.8], "RPBE": [6.0, 7.0, 7.8], "range": [7.0, 6.1, 5.3], "range_without_RPBE": [0.7, 0.9, 0.9]}}}, "in_rev-vdW-DF2": {"apart": {"TiCl4*": "Ti to 2 Si and 1 Ti; Cl to 1 Ti (×2)", "SiI3*": "I to 1 Si; Si to 1 Si and 1 Ti", "TiCl3*": "Ti to 2 Si and 1 Ti", "SiClI3*": "I to 1 Ti"}, "along_the_path": {"before": {"eV_against_the_top_on_the_structures_mesh": -0.1, "parting_Ti1–Cl3_Å": 2.48, "forming_Cl3–Si7_Å": 3.17, "bonded": "Ti to 2 Si and 1 Ti; Cl to 1 Ti (×2); Si to 1 Si; I to 1 Ti"}, "top": {"eV_against_the_top_on_the_structures_mesh": 0.0, "parting_Ti1–Cl3_Å": 2.66, "forming_Cl3–Si7_Å": 2.48, "bonded": "Ti to 2 Si and 1 Ti; Cl to 1 Ti (×2); Si to 1 Si; I to 1 Si and 1 Ti"}, "after": {"eV_against_the_top_on_the_structures_mesh": -0.43, "parting_Ti1–Cl3_Å": 4.22, "forming_Cl3–Si7_Å": 2.08, "bonded": "Ti to 2 Si and 1 Ti; Cl to 1 Ti; I to 1 Ti; Si to 1 Si; I to 1 Si and 1 Ti"}}, "at_the_top": {"bonds_to_the_slab_Å": {"Ti1–Si(s)": [2.49, 3.06], "Ti1–Ti(s)": [3.23], "Cl3–Ti(s)": [2.67], "Cl4–Ti(s)": [2.59], "Si7–Si(s)": [2.48], "I9–Ti(s)": [2.95], "I9–Si(s)": [3.08]}, "own_bonds_Å": {"Ti1–Cl2": 2.26, "Ti1–Cl3": 2.66, "Ti1–Cl4": 2.4, "Ti1–Cl5": 2.26, "Cl3–Si7": 2.48, "I6–Si7": 2.56, "Si7–I8": 2.5, "Si7–I9": 3.06}, "bader_charge_e": -0.93, "bader_charges_e": {"Ti1": 1.64, "Cl2": -0.56, "Cl3": -0.65, "Cl4": -0.62, "Cl5": -0.58, "I6": -0.37, "Si7": 0.93, "I8": -0.34, "I9": -0.37}, "work_function_eV": {"clean": 4.68, "with_it": 5.16}, "d_band_centre_of_the_bonded_atoms_when_clean_eV": 1.13, "largest_move_of_a_slab_atom_Å": 0.23, "wavenumbers_cm-1": "37i 19 26 31 40 46 51 52 57 71 79 80 87 94 101 125 139 156 170 176 203 217 270 277 347 367 405", "structure_Å": "Ti1 0.00 0.00 1.55; Cl2 1.37 1.37 2.70; Cl3 -1.80 1.93 1.85; Cl4 1.55 -1.82 1.74; Cl5 -1.67 -1.27 2.40; I6 -3.07 5.45 2.60; Si7 -0.88 4.14 2.48; I8 -0.42 3.72 4.90; I9 1.58 5.90 2.03; Ti(s) 1.34 -1.71 -0.83; Si(s) 0.24 0.59 -0.86; Si(s) 2.56 0.58 -0.02; Ti(s) -1.77 2.07 -0.81; Si(s) -0.48 4.25 0.04; Ti(s) 1.15 5.92 -0.89; Si(s) 2.32 8.13 0.03"}}, "notes": ["SiClI3* is taken as it lands from the gas, with no full bond from its Si to the slab. A form with one may be much lower, and may be the one in which it lands on another face.", "Past the top further bonds part, to give TiCl3* + SiClI2* + I*, so the path doesn't end at the equation's products, and any backward rate follows only from detailed balance.", "In rev-vdW-DF2, optB88-vdW the top lies below the reactants or the products, so the barrier is only the rise to the higher of those."], "run_times": ["a search for a fragment's poses with the learned potential PET-MAD (77 atoms): 620 s on 16 vCPUs (AMD EPYC).", "a search for a step's saddles with the learned potential PET-MAD (81 atoms): 2,009 s on 16 vCPUs (Intel Xeon).", "rev-vdW-DF2 search for a saddle and its ends in our DFT code, with the learned potential PET-MAD choosing the steps, 2 runs (81 atoms): 556 to 1,455 s each on 16 vCPUs (AMD EPYC).", "rev-vdW-DF2 relaxation of a slab in our DFT code (72 atoms): 25 s on 16 vCPUs (AMD EPYC).", "rev-vdW-DF2 single point on a slab in our DFT code, with a search for lower electronic states, 3 runs (72 to 81 atoms): 14 to 272 s each on 16 vCPUs (AMD EPYC).", "r²SCAN+rVV10 single point on a slab in our DFT code, with a search for lower electronic states, 2 runs (72 to 81 atoms): 85 to 145 s each on 16 vCPUs (AMD EPYC).", "optB88-vdW single point on a slab in our DFT code, with a search for lower electronic states, 2 runs (72 to 81 atoms): 27 to 59 s each on 16 vCPUs (AMD EPYC).", "RPBE single point on a slab in our DFT code, with a search for lower electronic states, 2 runs (72 to 81 atoms): 19 to 51 s each on 16 vCPUs (AMD EPYC).", "searches for saddles and their ends with a learned potential, and not DFT (81 atoms): 21 s on one shared H100.", "rev-vdW-DF2 force constants of an adsorbate by finite differences in our DFT code, 2 runs (81 atoms): 320 to 467 s each on 16 vCPUs (AMD EPYC)."]}